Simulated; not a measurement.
{"step": "AlCl3* → AlCl2* + Cl*", "face": "Ni₂Al₃(10-11)", "about": "Part of a network of reactions for the thermal atomic layer deposition of Ni2Al3 on itself. The slab was cut from the crystal at rev-vdW-DF2's lattice (a = 4.023, c = 4.895 Å), and is 8.5 Å thick, with its lowest 56% of atoms held and Al outermost. In rev-vdW-DF2 it had the lowest surface energy of 27 endings of 9 low-index faces that aren't polar, each in its smallest cell, at chemical potentials midway between those of the film's equilibria with its two neighbouring solids. In rev-vdW-DF2's tests of this slab with Cl, CO and an adatom, a finer k-mesh than the energies' moved an energy of adsorption by up to 0.01 eV (0.9%), a wider cell (where the site was the same) by 0.01 eV (0.9%), and more held layers by 0.04 eV (2.9%), where the percentages are of those energies' mean size.", "method": "Plane-wave PAW DFT in our DFT code. rev-vdW-DF2 made the structures and vibrations, from starts that learned potentials proposed, and r²SCAN+rVV10, optB88-vdW and RPBE are single points on those structures. optB88-vdW is close kin to rev-vdW-DF2, so their agreement shows little, and RPBE has no dispersion, so it binds large fragments too weakly. A star marks what is adsorbed. Each fragment is alone in its cell on a clean face, where a film that grows is crowded and rough. Energies are electronic, with no zero-point energy unless they say so. The slab is Al60Ni30, with its lowest 50 atoms held, in a cell of 1.21 nm² by 25 Å, with a dipole correction. Its k-mesh is 2×2 shifted for structures and 3×3 for energies, which are extrapolated from a Gaussian smearing of 0.2 eV. Each energy had a search for lower electronic states. rev-vdW-DF2's also tested for a magnet, and the other methods have spin only where it found one. Wavenumbers are with the slab held still, so by the reduced mass the stretch of a bond to one of its atoms is too low, by up to about half where that atom is much the lighter. Reactants and products are each at their lowest found, and apart, from runs that aren't among those timed here. For a metal complex that any cycle doses, a whole silane, H2, O2, O3 and N2O, that is only among the forms in which it lands from the gas. Free molecules and solids were relaxed in rev-vdW-DF2 too, in cells and meshes of their own, and each method has one cutoff for them and the slab. Atoms count as bonded within 1.22 times the sum of their covalent radii plus 0.1 Å, and hollows of different stacking aren't told apart.", "search": "The learned potential PET-MAD began 18 scans and 40 guesses with the bonds half made, and refined the lowest, which it also tried at 24 other places. Another learned potential climbed from 32 copies of the lowest tops. DFT tried 3 of the lowest paths, and a lower one may exist. Moves between sites and conformers are taken to be faster than the step. One calculator jumped between all these structures, which is the likely cause of any warning on its trajectory's energy.", "known_errors": ["Against 15 barriers of small molecules on Ru, Rh, Ir and NiAl, derived from measurements (three are those of functionals that match molecular beams, one of them RPBE), the mean absolute error was 0.41 eV (46% of the mean size) in rev-vdW-DF2, 0.50 (55%) in r²SCAN+rVV10, 0.35 (39%) in optB88-vdW and 0.16 (18%) in RPBE. On average rev-vdW-DF2 put the 7 from the gas 0.56 eV (77%) too low, the 5 splittings on the surface 0.29 eV (31%) too low and the 3 recombinations 0.28 eV (22%) too high. In rev-vdW-DF2, 29 differences between them of over 0.2 eV (0.87 on average) were 58% off, and 86% had the right sign. So rev-vdW-DF2 missed our pass mark (0.2 eV and 25%, with differences under 50% off and 85% right in sign). RPBE met it. Trends between faces are barely tested. No measured case had a halogen, a precursor or a large ligand, or was on Mo or a silicide.", "In all 26 whole reactions that were checked against tabulated enthalpies (of metal halides, carbonyls and RuO₄), all four methods put the way from the gaseous precursor to the film too far uphill, by a mean 1.6 to 1.9 eV a molecule (47% to 57% of the mean size). Their spread doesn't show this error, and how it's shared among the steps is unknown.", "A random 162 steps were searched again on PET-MAD alone, about three times as hard and from another seed. In rev-vdW-DF2 its top was over 0.1 eV lower (about 14% of a typical barrier) in 24, and that much higher in 11. Only 10 of the lower ones were converged saddles that lead to the products, and those were at most 0.5 eV lower.", "As a test of the program alone, VASP made r²SCAN+rVV10 single points on the same structures for 1099 steps of smaller fragments without spin. Its barriers differed from our DFT code's by a mean 0.004 eV (0.6% of their mean size), and by at most 0.03."], "outcome": "The top is a saddle that was converged on DFT's forces, with a negative curvature along its mode. DFT relaxations from its two sides gave the structures before and after it. Those could stop at 0.05 eV/Å, so either may be a shelf and no true minimum.", "top_above_the_reactants_eV": {"rev-vdW-DF2": 0.48, "r²SCAN+rVV10": 0.53, "optB88-vdW": 0.49, "RPBE": 0.45, "range": "0.08 eV, 16% of their mean size (0.05 eV without RPBE)"}, "top_above_the_free_molecule_eV": {"rev-vdW-DF2": -2.08, "r²SCAN+rVV10": -2.13, "optB88-vdW": -2.15, "RPBE": -1.36, "range": "0.79 eV, 41% of their mean size (0.07 eV without RPBE)", "signs": "agree"}, "reaction_energy_eV": {"rev-vdW-DF2": 0.09, "r²SCAN+rVV10": 0.19, "optB88-vdW": 0.11, "RPBE": -0.02, "range": "0.21 eV, 205% of their mean size (0.10 eV without RPBE)", "signs": "too near zero to tell"}, "rates": {"about": "By transition-state theory, at kT/h over the highest in free energy of the top and the two sides, with no tunnelling, diffusion or count of equivalent paths. Where two fragments meet, a constant is per site, and is to be multiplied by both coverages. The adsorbate's atoms vibrate harmonically on a rigid slab, with imaginary modes and those under 50 cm⁻¹ raised to that, which understates the entropy of what is loosely bound.", "°C": [200, 300, 400], "forward": {"rev-vdW-DF2_zero_point_change_to_the_top_eV": -0.02, "rev-vdW-DF2_prefactor_over_the_top_at_300_°C_per_s": "8.1e+12", "log10_rate_constant_per_s": {"rev-vdW-DF2": [8.0, 8.9, 9.5], "r²SCAN+rVV10": [7.4, 8.4, 9.1], "optB88-vdW": [7.8, 8.7, 9.4], "RPBE": [8.2, 9.1, 9.7], "range": [0.8, 0.7, 0.6], "range_without_RPBE": [0.6, 0.5, 0.4]}}, "backward": {"rev-vdW-DF2_zero_point_change_to_the_top_eV": 0.0, "rev-vdW-DF2_prefactor_over_the_top_at_300_°C_per_s": "4.0e+12", "log10_rate_constant_per_s": {"rev-vdW-DF2": [8.5, 9.2, 9.7], "r²SCAN+rVV10": [9.1, 9.7, 10.1], "optB88-vdW": [8.5, 9.2, 9.7], "RPBE": [7.6, 8.5, 9.1], "range": [1.5, 1.2, 1.0], "range_without_RPBE": [0.6, 0.5, 0.4]}}, "from_the_gas": {"about": "Of an ideal gas that is trapped at every collision, and then either leaves or takes this step, on 15 sites a nm².", "collisions_per_site_and_s_at_10_Pa": [7000.0, 6400.0, 5900.0], "log10_chance_per_collision": {"rev-vdW-DF2": [0.0, 0.0, 0.0], "r²SCAN+rVV10": [0.0, 0.0, 0.0], "optB88-vdW": [0.0, 0.0, 0.0], "RPBE": [0.0, 0.0, 0.0], "range": [0.0, 0.0, 0.0], "range_without_RPBE": [0.0, 0.0, 0.0]}}}, "in_rev-vdW-DF2": {"apart": {"AlCl3*": "Al to 1 Al; Cl to 1 Al (×2)", "AlCl2*": "Al to 2 Al; Cl to 1 Al", "Cl*": "Cl to 2 Al"}, "along_the_path": {"before": {"eV_against_the_top_on_the_structures_mesh": -0.26, "parting_Al1–Cl3_Å": 2.36, "bonded": "Al to 1 Al; Cl to 1 Al (×2)"}, "top": {"eV_against_the_top_on_the_structures_mesh": 0.0, "parting_Al1–Cl3_Å": 3.31, "bonded": "Al to 2 Al; Cl to 1 Al (×2)"}, "after": {"eV_against_the_top_on_the_structures_mesh": -0.13, "parting_Al1–Cl3_Å": 4.62, "bonded": "Al to 4 Al; Cl to 1 Al (×2)"}}, "at_the_top": {"bonds_to_the_slab_Å": {"Al1–Al(s)": [2.51, 3.16], "Cl2–Al(s)": [2.39], "Cl3–Al(s)": [2.21]}, "own_bonds_Å": {"Al1–Cl2": 2.32, "Al1–Cl4": 2.12}, "bader_charge_e": -1.57, "bader_charges_e": {"Al1": 0.96, "Cl2": -0.88, "Cl3": -0.84, "Cl4": -0.81}, "work_function_eV": {"clean": 3.87, "with_it": 4.73}, "largest_move_of_a_slab_atom_Å": 0.42, "wavenumbers_cm-1": "66i 42 49 62 70 98 104 173 180 271 324 520", "structure_Å": "Al1 0.00 0.00 2.34; Cl2 -0.07 2.32 2.48; Cl3 3.26 0.59 2.43; Cl4 -0.61 -0.77 4.22; Al(s) 0.64 -0.54 -0.03; Al(s) -0.19 2.21 0.10; Al(s) 3.27 0.28 0.24"}}, "run_times": ["a search for a fragment's poses with the learned potential PET-MAD (94 atoms): 476 s on 16 vCPUs (Intel Xeon).", "a search for a step's saddles with the learned potential PET-MAD (94 atoms): 603 s on 16 vCPUs (AMD EPYC).", "rev-vdW-DF2 search for a saddle and its ends in our DFT code, with the learned potential PET-MAD choosing the steps (94 atoms): 678 s on 16 vCPUs (AMD EPYC).", "rev-vdW-DF2 relaxation of a slab in our DFT code (90 atoms): 31 s on 16 vCPUs (AMD EPYC).", "rev-vdW-DF2 single point on a slab in our DFT code, with a search for lower electronic states, 3 runs (90 to 94 atoms): 43 to 650 s each on 16 vCPUs (Intel Xeon).", "r²SCAN+rVV10 single point on a slab in our DFT code, with a search for lower electronic states, 2 runs (90 to 94 atoms): 135 to 192 s each on 16 vCPUs (AMD EPYC).", "optB88-vdW single point on a slab in our DFT code, with a search for lower electronic states, 2 runs (90 to 94 atoms): 32 to 91 s each on 16 vCPUs (AMD EPYC, Intel Xeon).", "RPBE single point on a slab in our DFT code, with a search for lower electronic states, 2 runs (90 to 94 atoms): 42 to 109 s each on 16 vCPUs (AMD EPYC, Intel Xeon).", "searches for saddles and their ends with a learned potential, and not DFT (94 atoms): 21 s on one shared H100.", "rev-vdW-DF2 force constants of an adsorbate by finite differences in our DFT code (94 atoms): 315 s on 16 vCPUs (AMD EPYC)."]}